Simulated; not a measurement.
{"material": "amorphous Ge₄₉Se₃₉S₁₂", "family": "selector and phase-change alloys", "design": {"base": "Ge", "second": "S", "second_percent": 12, "third": "Se", "third_percent": 39, "fourth": null, "fourth_percent": 0}, "nominal_atomic_percent": {"Ge": 49.0, "S": 12.0, "Se": 39.0}, "method": "One cell of this glass, which learned potentials quenched from the melt and DFT then relaxed. One cell's values scatter about the glass's. The melts were cooled under a load, which was chosen to bring six trial glasses near their measured densities. So fast a quench leaves more disorder than a real glass has, and the composition may really crystallise or unmix. VASP then calculated the cells in r²SCAN+rVV10 at one k-point, without spin. A cell counts as relaxed if no force is over 0.15 eV/Å. A learned potential proposes how the ions follow a strain or a field, and directions in which it slides are pinned. That can leave one cell's modulus a fifth too high. The moduli are Voigt's averages, an upper bound. Neighbours are counted within 0.4 Å of the sum of their covalent radii but not across four-membered rings, and their means are over the atoms. The mean bond length averages each kind of bond's median. The formation energy is from the elements' crystals and molecules, whose runs had their own cutoff and k-meshes, with no correction. The electrons' responses are plain r²SCAN's. The spectrum is of independent electrons on a finer mesh, with the empty bands raised by HSE06's shift. Tauc's line is fitted where α is 100,000 to 400,000 per cm. The index is at 1550 nm, from that spectrum alone. The index leaves out the defects' absorption, below the Tauc gap or under 0.25 eV in r²SCAN. A nearly gapless cell's index can be a fifth from the others'.", "check_against_measurements": {"summary": "Against measurements on chalcogenide films and glasses, this method's mean error, and its root-mean-square error in a change, were: density 3% low and 4% (32 cases, and 1 with no value); Young's modulus 14% low and 20% (32 cases); index 7% high and 11% (18 cases); dielectric constant κ 4% high and 24% (8 cases, and 2 with no value); Tauc gap 22% low and 29% (27 cases). Over amorphous materials of all sorts, they were 1% high and 2% for 50 bond lengths, and 1% high and 13% for 53 coordination numbers. Between like materials the Tauc gap did no better than predicting no change. There were too few cases to judge dielectric constant κ. No formation energy or thermal conductivity was compared.", "properties": {"density": {"bar": "met", "least_change_taken_as_resolved": "10%"}, "Young's modulus": {"bar": "missed, with an error in a change of 20%, against a bar of 13% and 44% for predicting no change", "least_change_taken_as_resolved": "22%"}, "refractive index": {"bar": "missed, with an error in a change of 11%, against a bar of 3.5% and 22% for predicting no change", "least_change_taken_as_resolved": "13%"}, "mean bond length": {"bar": "missed, with an error in a change of 2.7% among films, against a bar of 2% and 22% for predicting no change", "least_change_taken_as_resolved": "4%"}, "mean coordination number": {"bar": "missed, with an error in a change of 13% (15% among films), against a bar of 10% and 69% for predicting no change", "least_change_taken_as_resolved": "17%"}}, "failed": {"Tauc gap, between like materials": "an error in a change of 29%, against a bar of 9% and 24% for predicting no change"}}, "atoms_in_the_cell": {"Ge": 49, "S": 12, "Se": 39}, "density_g_per_cm3": 4.488, "youngs_modulus_gpa": 28.513, "mean_coordination": 2.96, "mean_bond_length_angstrom": 2.436, "formation_energy_ev_per_atom": -0.142, "static_dielectric_constant": 16.985, "refractive_index": 3.449, "tauc_gap_ev": 0.94, "bulk_modulus_gpa": 22.933, "shear_modulus_gpa": 11.028, "electronic_dielectric_constant": 10.16, "hse06_gap_between_levels_at_gamma_ev": 0.955, "failures": [], "structure_from_the_learned_potential": {"cubic_cell_side_angstrom": 13.756, "positions_angstrom": {"Ge": [[7.914, 12.724, 6.481], [0.111, 13.252, 2.068], [11.205, 9.605, 4.429], [3.49, 12.077, 1.812], [8.876, 11.427, 10.014], [0.597, 1.582, 8.995], [7.81, 7.204, 11.595], [5.92, 8.822, 12.181], [1.191, 10.115, 3.991], [13.068, 0.014, 6.346], [11.211, 5.868, 10.17], [4.502, 10.039, 10.43], [8.811, 13.399, 0.751], [4.311, 8.258, 1.905], [6.249, 0.053, 7.933], [9.463, 5.7, 1.78], [10.95, 2.719, 7.166], [1.316, 6.724, 6.591], [6.591, 10.47, 0.173], [7.007, 6.838, 6.255], [0.512, 11.264, 10.433], [6.323, 11.644, 3.622], [1.283, 3.273, 13.26], [7.64, 13.687, 2.937], [4.556, 12.395, 9.285], [3.751, 4.806, 11.264], [1.295, 3.599, 4.729], [8.381, 8.476, 7.751], [1.546, 8.09, 11.554], [3.513, 1.538, 11.053], [6.96, 2.762, 0.356], [11.133, 6.226, 3.751], [2.206, 8.607, 8.056], [11.119, 10.095, 1.321], [7.75, 4.893, 9.304], [11.791, 6.771, 12.445], [11.24, 0.14, 0.564], [7.63, 4.946, 4.706], [0.689, 4.018, 8.855], [4.103, 4.035, 2.384], [10.913, 3.385, 12.938], [2.177, 12.107, 8.622], [12.203, 4.76, 8.155], [4.139, 6.449, 3.743], [6.837, 3.28, 6.485], [0.315, 5.318, 3.095], [8.568, 2.803, 8.263], [9.113, 6.941, 9.497], [10.339, 10.03, 7.649]], "S": [[9.717, 12.258, 7.764], [12.19, 10.081, 6.377], [0.578, 12.409, 4.026], [7.249, 9.936, 9.059], [10.14, 4.009, 10.957], [3.695, 2.889, 12.88], [9.749, 7.928, 4.58], [6.022, 5.266, 7.72], [7.829, 0.893, 12.997], [4.78, 13.503, 11.238], [10.803, 10.003, 9.819], [4.022, 8.103, 9.28]], "Se": [[0.278, 8.891, 9.424], [12.334, 1.276, 2.345], [7.098, 10.681, 5.629], [5.393, 12.504, 0.472], [1.04, 4.849, 11.082], [12.1, 0.92, 8.727], [8.812, 11.204, 13.508], [9.432, 3.308, 1.074], [4.077, 12.274, 4.083], [2.114, 0.008, 0.883], [1.253, 0.74, 11.112], [12.688, 11.931, 0.365], [2.661, 10.563, 6.81], [2.069, 5.094, 1.274], [13.136, 2.334, 5.391], [13.227, 8.53, 13.002], [9.917, 4.305, 4.784], [2.424, 9.894, 1.619], [10.242, 11.386, 3.267], [12.463, 4.926, 0.101], [8.891, 0.5, 4.91], [6.481, 9.428, 2.376], [12.694, 6.514, 6.598], [2.303, 4.578, 7.041], [5.166, 1.562, 6.405], [2.474, 10.516, 11.849], [7.579, 1.091, 9.593], [6.714, 5.052, 11.493], [12.913, 8.959, 2.901], [1.754, 7.111, 4.235], [4.454, 7.391, 13.436], [3.124, 2.396, 3.947], [11.674, 1.26, 12.284], [1.738, 0.344, 7.233], [7.114, 5.698, 2.46], [4.065, 3.108, 9.435], [5.036, 7.936, 5.448], [6.294, 1.805, 2.558], [9.497, 7.278, 13.472]]}}, "structure_relaxed_by_dft": {"cubic_cell_side_angstrom": 13.749, "positions_angstrom": {"Ge": [[7.726, 12.962, 6.46], [0.166, 13.189, 2.061], [11.287, 9.695, 4.535], [3.507, 11.964, 1.731], [8.624, 11.63, 9.997], [0.597, 1.692, 8.958], [7.769, 7.232, 11.637], [5.854, 8.762, 12.184], [1.372, 10.073, 3.938], [12.947, 0.197, 6.297], [11.199, 5.881, 10.193], [4.266, 9.885, 10.471], [8.818, 13.426, 0.721], [4.424, 8.077, 2.126], [5.915, 0.37, 7.758], [9.592, 5.688, 1.896], [10.922, 2.752, 7.229], [1.465, 6.551, 6.491], [6.635, 10.427, 0.12], [7.011, 7.04, 6.352], [0.402, 11.116, 10.345], [6.375, 11.622, 3.559], [1.264, 3.009, 13.307], [7.634, 13.692, 2.9], [4.648, 12.251, 9.092], [3.607, 4.735, 11.384], [1.378, 3.575, 4.466], [8.389, 8.62, 7.84], [1.371, 7.958, 11.683], [3.536, 1.419, 11.007], [6.981, 2.759, 0.264], [11.388, 6.318, 4.059], [2.133, 8.4, 8.097], [11.071, 10.068, 1.389], [7.742, 5.004, 9.308], [11.64, 6.762, 12.496], [11.255, 0.157, 0.617], [7.762, 5.224, 4.787], [1.064, 4.165, 8.877], [4.07, 3.855, 2.217], [10.893, 3.372, 12.955], [2.171, 12.037, 8.663], [12.365, 4.609, 8.329], [4.024, 5.936, 4.234], [6.862, 3.558, 6.438], [0.405, 5.346, 2.913], [8.569, 2.956, 8.185], [9.116, 7.025, 9.561], [10.298, 10.24, 7.74]], "S": [[9.52, 12.42, 7.809], [12.19, 10.255, 6.518], [0.66, 12.357, 4.003], [7.088, 10.011, 9.01], [10.161, 3.953, 10.95], [3.68, 2.716, 12.898], [9.898, 7.974, 4.802], [6.011, 5.43, 7.777], [7.849, 0.889, 12.906], [4.883, 13.437, 11.06], [10.656, 10.324, 9.934], [3.799, 7.792, 9.45]], "Se": [[0.167, 8.643, 9.447], [12.399, 1.234, 2.413], [7.038, 10.82, 5.667], [5.402, 12.453, 0.395], [0.917, 4.611, 11.305], [12.082, 0.891, 8.716], [8.888, 11.206, 13.486], [9.433, 3.261, 1.109], [4.106, 12.195, 4.013], [2.104, 13.604, 0.75], [1.265, 0.647, 11.037], [12.657, 11.91, 0.381], [2.594, 10.379, 6.885], [2.125, 5.043, 1.116], [13.244, 2.657, 5.592], [12.978, 8.615, 12.93], [9.992, 4.412, 4.863], [2.48, 9.808, 1.548], [10.261, 11.424, 3.34], [12.393, 4.945, 0.148], [8.899, 0.573, 4.843], [6.623, 9.458, 2.345], [12.819, 6.317, 6.589], [2.883, 4.611, 6.245], [5.195, 1.977, 6.069], [2.209, 10.387, 11.923], [7.477, 1.24, 9.4], [6.705, 5.064, 11.466], [12.945, 8.953, 2.981], [1.81, 7.114, 4.095], [4.656, 7.249, 13.588], [2.859, 2.103, 3.435], [11.754, 1.268, 12.335], [1.636, 0.265, 7.223], [7.192, 5.797, 2.556], [3.997, 3.104, 9.452], [4.984, 7.897, 5.459], [6.267, 1.796, 2.449], [9.416, 7.277, 13.538]]}}, "run_times": ["melt and quench on a learned NEP in LAMMPS, and an anneal on PET-MAD-S 1.6, 6 runs (100 atoms): 925 to 1,633 s each on 4 vCPUs (AMD EPYC).", "r²SCAN+rVV10 relaxation in VASP, 6 runs (100 atoms): 623 to 1,367 s each on 16 vCPUs (AMD EPYC, Intel Xeon).", "r²SCAN response to a field in VASP, 4 runs (100 atoms): 2,146 to 3,378 s each on 16 vCPUs (AMD EPYC).", "r²SCAN+rVV10 force constants in VASP, 4 runs (100 atoms): 416 to 755 s each on 16 vCPUs (AMD EPYC, Intel Xeon).", "r²SCAN+rVV10 elastic constants in VASP, 6 runs (100 atoms): 882 to 4,423 s each on 16 vCPUs (AMD EPYC).", "HSE06 levels in VASP, 4 runs (100 atoms): 154 to 251 s each on 16 vCPUs (AMD EPYC).", "r²SCAN optical spectrum in VASP, 4 runs (100 atoms): 363 to 701 s each on 16 vCPUs (AMD EPYC, Intel Xeon)."]}